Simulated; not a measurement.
{"formula": "Ti3MoRh", "space_group": "Cmcm", "property": "magnetic moments under pressure", "method": {"name": "r²SCAN, from cells of slightly less and more volume with the shape and atoms relaxed, at 0 K", "program": "dft", "known_error": "In our tests of r²SCAN on three strongly magnetic metals, the net moment's fall with pressure was within 12% of the measured one in two of them, but three times too small in YFe₂, and in 29 crystals whose d ln m/d ln V was 1 or more, another meta-GGA found no magnetic order in half, and typically differed by a factor of two in the rest."}, "caution": "The crystal's structure or ground state is in some doubt; see the notes after the results.", "values": {"log_moment_slope_with_log_volume": 18.4, "hydrostatic_bulk_modulus_GPa": 140}, "structure": {"cell": {"a": 4.429, "b": 15.791, "c": 4.432}, "sites": [["Ti", "4c", 0, 0.0573, 0.25], ["Ti", "4c", 0, 0.2495, 0.25], ["Ti", "4c", 0, 0.4404, 0.25], ["Mo", "4c", 0, 0.85, 0.25], ["Rh", "4c", 0, 0.6501, 0.25]], "relaxed_in": "r²SCAN", "starting_structure": "a calculated one from the Alexandria database"}, "ground_state": {"method": "r²SCAN", "program": "dft", "energy_above_hull_meV_per_atom": 6, "magnetic_order": "antiferromagnetic", "kind_of_order_is_decided_in_this_method": false}, "notes_on_the_results": {"notes": ["With 2% less and more volume (steps of 0.02 in ln V), and the shape and atoms relaxed, in the same magnetic order, the pressure changes by +3.00 and −2.59 GPa, which is a bulk modulus of 140 GPa. Each 1% of volume changes a by 0.31%, b by 0.43% and c by 0.26%.", "The integral of the spin density's size, which is 0.23 μB per atom, changes by −36.82% when squeezed and by +36.72% when stretched, so d ln m/d ln V is 18.39.", "The remaining notes are on the crystal's structure and ground state.", "The magnetic order is undecided, since the lowest states are too close to rank with confidence. DFT often gives a metal weak moments that the real one lacks, so this one's may not be real."]}, "run_times": {"this_property": ["r²SCAN relaxation in a fixed cell, 10 runs (20 atoms, 288 k-points, spin-polarised): from 79 s (2 steps) to 2.2 min (4 steps) on 16 vCPUs (AMD EPYC), summing to 17 min."]}}